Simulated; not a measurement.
{"formula": "BaSr2OsO6(O2)", "space_group": "P2/m", "property": "relaxed structure and formation energy", "method": {"name": "r²SCAN", "program": "dft", "known_error": "On oxides and halides in our tests, it missed measured formation enthalpies by 0.07 eV per atom and volumes by 1% on average. Its competing phases and elements may have used any of our builds. Put on one zero, their energies agreed within 0.13 meV per atom in nine of ten, but about one magnetic run in fifty ended in another state."}, "notes": ["A learned potential took the relaxation's first steps, and DFT finished it. No distortion of lower symmetry was looked for, except any that an order of spins or orbitals brings, so the crystal may be unstable against one.", "The values with spin–orbit coupling rest on a further run, with no atom moved. All the others leave it out.", "The hull is built from a list of measured and predicted phases of these elements, in the same method. Most of those were relaxed by a learned potential and then loosely by DFT, which in a few left the potential's cell as it was.", "In our tests the cohesive energies of 22 transition metals missed by 0.4 eV per atom on average, and a compound carries its elements' errors in proportion.", "A label such as O1 counts that element's sites, in the structure's order.", "The formation energy is relative to bcc Ba, fcc Sr (ferromagnetic in r²SCAN, unlike the real metal; the moments lower that metal by about 8 meV per Sr atom), hcp Os and O₂ molecules.", "Our list of phases has no other structure of this formula, so none was compared."], "caution": "Some of these results are doubtful; see the notes after them.", "structure": {"cell": {"a": 4.464, "b": 5.429, "c": 7.19, "beta": 107.96}, "sites": [["Ba", "1a", 0, 0, 0], ["Sr", "2n", 0.3275, 0.5, 0.7082], ["Os", "1g", 0.5, 0, 0.5], ["O", "2m", 0.3917, 0, 0.733], ["O", "2n", 0.167, 0.5, 0.0079], ["O", "4o", 0.2093, 0.242, 0.392]], "relaxed_in": "r²SCAN", "before_relaxation": {"source": "a calculated one from the Alexandria database", "space_group": "P2/m", "cell": {"a": 4.525, "b": 5.501, "c": 7.266, "beta": 107.78}, "sites": [["Ba", "1a", 0, 0, 0], ["Sr", "2n", 0.3277, 0.5, 0.708], ["Os", "1g", 0.5, 0, 0.5], ["O", "2m", 0.3938, 0, 0.7353], ["O", "2n", 0.1664, 0.5, 0.0077], ["O", "4o", 0.2089, 0.2428, 0.3928]]}}, "values": {"formation_energy_eV_per_atom": -2.099, "energy_above_hull_meV_per_atom": 9, "cohesive_energy_eV_per_atom": 5.14, "band_gap_eV": 0.39, "gap_is_direct": false, "least_direct_gap_eV": 0.43, "density_g_per_cm3": 6.32, "volume_Å3_per_atom": 13.81, "magnetic_order": "none", "formation_energy_with_spin_orbit_eV_per_atom": -2.098, "band_gap_with_spin_orbit_eV": 0.35, "least_direct_gap_with_spin_orbit_eV": 0.38, "dimensions_of_bonding": 3, "is_polar": false, "nearest_neighbours_Å": {"O–O": 1.46, "Os–O": 1.84, "Sr–O": 2.47, "Ba–O": 2.8}, "neighbours": {"Ba": "12 O at 2.80 to 2.99 Å", "Sr": "10 O at 2.47 to 2.77 Å [1 more O at 3.44 Å]", "Os": "6 O (4 at 1.84 and 2 at 1.88 Å) [OsO₆ octahedron]", "O1": "1 Os at 1.88 Å, 2 Sr at 2.73 Å and 2 Ba at 2.80 and 2.97 Å", "O2": "1 O at 1.46 Å, 2 Sr at 2.47 and 2.53 Å and 2 Ba at 2.81 Å", "O3": "1 Os at 1.84 Å, 3 Sr (1 at 2.58, 1 at 2.68 and 1 at 2.77 Å) and 1 Ba at 2.99 Å"}, "shortest_distances_of_other_pairs_Å": {"Sr–Os": 3.3, "Sr–Sr": 3.48, "Ba–Os": 3.6, "Ba–Sr": 3.97}, "lowest_mixture_of_other_formulas": [{"formula": "Sr3OsO6(O2)", "space_group": "P-1", "share_of_atoms": 0.5, "formation_energy_eV_per_atom": -2.1, "structure_is_by_analogy": true}, {"formula": "Ba2OsO6", "space_group": "P-3m1", "share_of_atoms": 0.375, "formation_energy_eV_per_atom": -2.123, "structure_is_from": "our own calculations"}, {"formula": "SrO2", "space_group": "C2/c", "share_of_atoms": 0.125, "formation_energy_eV_per_atom": -2.097, "structure_is_from": "OQMD"}], "energy_above_that_mixture_meV_per_atom": 9}, "notes_on_the_results": {"notes": ["With a gap as narrow as this crystal's, r²SCAN can put the wrong valley lowest, as it does in Ge.", "Through its 12 O, Ba shares faces with 8 Sr and 2 Os, edges with 4 Ba, and corners with 4 Sr and 2 Os. Through its 10 O, Sr shares faces with 4 Ba, 2 Sr and 2 Os, edges with 3 Sr, and corners with 2 Ba, 2 Sr and 2 Os. Through its 6 O, Os shares faces with 2 Ba and 4 Sr, and corners with 2 Ba and 4 Sr.", "The SrO₂ in the mixture lies 9 meV per atom below a measured form, which is in space group I4/mmm (COD 1010114).", "The relaxed crystal is itself among the listed phases, one from Alexandria.", "No moments survive from a start with parallel spins.", "The band gap is indirect, from the zone-boundary point k = (0.5, 0.5, −0.5) to Γ. The least direct gap lies at the zone-boundary point k = (0.5, 0.5, −0.5). Here k is in the reciprocal axes of the conventional cell.", "In r²SCAN, a gap as narrow as this crystal's is often half the real one, or less."]}, "run_times": {"relaxation_and_ground_state": ["The learned potential PET-MAD, first guess at the structure, which DFT may not use (12 atoms): 10 s on 4 vCPUs (Intel Xeon).", "r²SCAN single point, 4 runs (12 atoms): from 13 s (240 k-points) to 22 s (60 k-points, spin-polarised) on 4 vCPUs (Intel Xeon), summing to 66 s.", "r²SCAN relaxation (12 atoms, 120 k-points, 6 steps): 27 s on 4 vCPUs (Intel Xeon Platinum 8259CL).", "r²SCAN single point with band energies, 2 runs (12 atoms, 144 k-points): 16 s (bands at 25 k-points) and 22 s (bands at 224 k-points) on 4 vCPUs (Intel Xeon 6975P-C).", "r²SCAN single point with band energies (12 atoms, 144 k-points, bands at 9 k-points): 8 s on 16 vCPUs (Intel Xeon).", "r²SCAN+SOC single point with band energies (12 atoms, 72 k-points, bands at 12 k-points): 67 s on 4 vCPUs (AMD EPYC).", "Together these used 16 vCPU-minutes."]}}